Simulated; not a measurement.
{"formula": "Cs4Hg2ZnBi2", "space_group": "C2/m", "property": "orbital make-up of the electronic states", "method": {"name": "r²SCAN+rVV10, with Löwdin's projections of the states", "program": "our DFT code", "known_error": "In our tests on 61 crystals, our DFT code and VASP agreed within 0.05 eV on a centre and 1 point on a share nine times in ten, but another choice of orbitals often changes a share by 10 to 60% of itself, and typically moves a centre by 0.1 eV, or by 0.3 for an early metal's d and 0.7 for a metal's p."}, "notes": ["Our DFT code projects the states on free atoms' orbitals, made orthogonal by Löwdin's method, and our own script averages over energy, so counts and shares are approximate.", "A shell's centre is the mean energy of the middle 80% of its filled states, over all its element's atoms, and its marks are the means around their 10% and 90% points. Its count includes its share of the bonds, so a formally empty shell has one too.", "In our tests against measurement (in arXiv:1505.05245 and arXiv:2007.11150), r²SCAN put the d states of Zn and Cd 1.6 to 3.2 eV too high.", "Energies are from the valence-band top, and states are counted down to −17 eV. A shell may have gaps between its marks, so its centre is a mean and needn't be a level. Weight in a distant band can pull a mark far out, and the centre too.", "The shares of the highest filled and the lowest empty state are means over any states that are degenerate with them. Those within 0.3 eV can differ, since a flatter band nearby can outweigh that state.", "The empty d shell of Cs isn't projected on, so the other atoms' shares take in part of that weight.", "These states are calculated without spin–orbit coupling, which would split Bi 6p, Cs 5p and Hg 5d, and could mix or swap the make-up of the band edges.", "The remaining notes are on the crystal's structure and ground state.", "The ground state's two gaps alone don't show whether spin–orbit coupling has inverted the bands.", "Without spin–orbit coupling, the gap in r²SCAN+rVV10 of a compound of Pb, Bi or Po can be far wider than the real one, as it is in PbTe and Bi₂Te₃.", "With spin–orbit coupling a gap in r²SCAN+rVV10 is usually too narrow, unless the bands are inverted, so it needn't be nearer the real one than the gap without."], "caution": "Some of these results are doubtful; see the notes after them.", "values": {"filled_shells": {"Cs 5p": {"electrons_per_atom": 6.0, "centre_eV": -9.63, "lower_mark_eV": -10.1, "upper_mark_eV": -9.3}, "Hg 5d": {"electrons_per_atom": 10.0, "centre_eV": -6.91, "lower_mark_eV": -7.0, "upper_mark_eV": -6.8}, "Zn 3d": {"electrons_per_atom": 10.0, "centre_eV": -7.18, "lower_mark_eV": -7.2, "upper_mark_eV": -7.1}, "Bi 6s": {"electrons_per_atom": 1.9, "centre_eV": -9.9, "lower_mark_eV": -10.6, "upper_mark_eV": -7.3}, "Bi 6p": {"electrons_per_atom": 4.6, "centre_eV": -0.89, "lower_mark_eV": -3.4, "upper_mark_eV": -0.2}}, "shares_within_0.3_eV_of_the_valence_band_top_percent": {"Bi 6p": 76, "the rest": 23}, "shares_within_0.3_eV_of_the_conduction_band_bottom_percent": {"Bi 6p": 5, "Bi 6s": 2, "the rest": 93}, "shares_of_the_highest_filled_state_percent": {"Bi 6p": 74, "the rest": 25}, "shares_of_the_lowest_empty_state_percent": {"Bi 6s": 2, "Bi 6p": 2, "the rest": 96}}, "structure": {"cell": {"a": 13.347, "b": 9.773, "c": 6.107, "beta": 89.47}, "sites": [["Cs", "8j", 0.1141, 0.2648, 0.7006], ["Hg", "4i", 0.3359, 0, 0.8142], ["Zn", "2a", 0, 0, 0], ["Bi", "4i", 0.1641, 0, 0.2087]], "relaxed_in": "r²SCAN+rVV10", "starting_structure": "a calculated one from the Alexandria database"}, "ground_state": {"method": "r²SCAN+rVV10", "program": "our DFT code", "energy_above_hull_meV_per_atom": 55, "magnetic_order": "none"}, "notes_on_the_results": {"notes": ["The highest energy at which Cs 5p holds most of the states is −9.09 eV, and the next band begins 1.85 eV above that.", "The rest of the states lies in shells that aren't named, such as most elements' outer s, or in no orbital, as between the atoms. At the conduction-band bottom it is so large that the named shells are a poor description. Most metals' empty p shells aren't projected on, so their neighbours' counts and shares take in part of that weight."]}, "run_times": {"this_property": ["Our DFT code, r²SCAN+rVV10 single point with density of states (9 atoms, 80 k-points, 441-point k-mesh for the density of states): 31 s on 16 vCPUs (Intel Xeon)."]}}